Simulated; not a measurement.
{"what": "the Si 2p and O 1s XPS lines at a defect", "defect": "one of the stack's own Si–Si bonds", "passivant": "2 H", "place": "1.6 Å into the Si from interface 1, Si(001) under SiO₂", "stack": "SiO₂ on Si(001) (model 3)", "series": ["XPS lines: the passivants of one bond (at Si89–Si104, one of the stack's own Si–Si bonds) in a stack of SiO₂ on Si(001) (model 3), by the passivant"], "model": "The clean cell has 208 atoms and is 10.9 × 10.9 Å in the plane. It repeats 18 Å of Si and 12 Å of amorphous SiO₂, with no vacuum. In the plane the Si has r²SCAN's lattice constant (a = 5.444 Å). The film is one small, fully bonded network of about 2.2 g/cm³, which stands in for the glass. The channel's atoms with one, two and three bonds to O number 2, 5 and 2 at interface 1, and 2, 5 and 0 at interface 2. The cell is one of 48 networks that were annealed by switching bonds under a model of springs, with six H atoms on chosen sorts of site. The learned potential PET-MAD relaxed the lowest, and r²SCAN chose among eight for a low energy, a clean gap, a small field in the channel and a usual density. The cell was aged until 47 anneals and pushes with PET-MAD proposed nothing that r²SCAN put 0.01 eV lower. r²SCAN then relaxed its atoms and its period. A real interface has many local structures, and this is only one. The disorder of so small a cell leaves a built-in field of about 0.5 V/nm in the film, in HSE06, which shifts its levels with depth.", "method": "XPS binding energies by ΔSCF in VASP 6.6.1, with plane waves to 420 eV and PAW potentials, in the screened hybrid HSE06, the meta-GGA r²SCAN and the GGA PBEsol, each self-consistent. A binding energy is the total energy with one core electron taken from one atom, less the ground state's, with the atoms held. The valence electrons relax about the hole. The hole is spherical and has no spin, and the other core electrons are frozen, so there are no multiplets, spin–orbit splittings, satellites or widths. The structures were relaxed beforehand in our DFT code's HSE06. The runs have the one k-point (¼, ¼, ¼). The electron leaves the cell, and the hole's periodic images are removed by this study's own solution of Komsa and Pasquarello's model, with the layers' calculated optical permittivities. That leaves a lone hole at its nearest interface, with the thick layer on each side going on for ever, and with any layer of under 8.5 Å between them as it is. No layer has free carriers. The defect has the lowest form that a search found near its site, from starts that were built by rule or proposed by learned potentials. It's named as it was built, and its bonds show what it became. Only a few of the added and near atoms have a hole. Most near ones were picked for a bond to an added atom or for the largest change of their potential in our DFT code, so they aren't typical. Each charge has the spin that a search for lower electronic states found in our DFT code, and keeps it with the hole. Of the charges that stayed at the defect, those given are up to three that HSE06 has lowest as the Fermi level crosses the gap of Si, with the one at its top, and the neutral one of a bare O vacancy. None under −4 was tried, and those over +4 only for some impurities and added protons. The defect's own images are removed by that model too, with static permittivities, and its cell is lined up with the clean stack at the far atoms. The PAW files are H, O and Si_GW. VASP's warning from BRMIX comes once, as a charged cell's run starts from neutral atoms' densities, and is harmless there. Where mixing didn't settle, a run went on by direct minimisation, and any error from FEXCP is that first try's.", "known_errors": "Against measurements, this study's HSE06 values (r²SCAN's at metals) were off on average by 0.32 eV (28.4%) in 55 shifts of atoms at interfaces or defects (with the right sign in 50 of the 51 of 0.3 eV or more), 0.33 eV (12.1%) in 16 shifts between layers (with the right sign in 16 of the 16 of 0.3 eV or more) and 0.42 eV (42% of a typical shift of 1 eV) in 38 lines counted from another element's or from a metal's Fermi level. Our marks are 25% with nine right signs in ten for each of the first two groups, and 0.5 eV for the third. By those, the first misses. Without GeO₂'s values, whose miss led us to change Ge's PAW file, the first group was 0.29 eV (26.6%) off, and the first misses. 49 more measured values have no calculated one. A measured peak's assignment to a bonding is itself often inferred, and some were measured on another shell, as Ga's and Ge's 3d. Of the shifts in the first two groups, Si's 36 were 0.20 eV (10.8%) off; O's 12 were 0.50 eV (32.1%) off. As a test of the frozen core, HSE06's shifts between gas molecules were set against all-electron ΔSCF in PySCF: Si 2p was, on average over 5 shifts, 0.26 eV (12%) too large; O 1s was, on average over 15 shifts, 0.02 eV (1%) off. In r²SCAN, a cell of twice the area moved six shifts in three clean stacks by up to 0.04 eV (4% of a shift of 1 eV), and a 4 × 4 mesh of k-points by up to 0.01. A shift between two layers includes this model's interface dipole. Its error can only be judged from the band offsets, which have the functional's own error too. In our DFT code's HSE06 its barrier for holes from Si into amorphous SiO₂, as a mean over its interfaces, is 0.69 eV (15%) under the median of 4 laboratories' measurements. Over this study's defects the size checks average 0.02, 0.03 and 0.07 eV at charges 0, ±1 and ±2 (about 9, 3 and 6% of the initial-state changes), though far-reaching forms have none. At ±3 and ±4, where few have one, the correction for the defect's images averages 0.4 eV (25%). No higher charge has one, so those are the least sure. ", "notes": ["With the defect in charge 0, Si104 lies 1.6 Å from its own site in the clean stack."], "conventions": "A shift is positive where the binding energy is higher, and counts from a layer's mean line in the clean stack: Si 2p from that of the Si and O 1s from that of the amorphous SiO₂. A mean line is that of the layer's regular inner atoms, with their mean initial state and the mean screening of up to three of them. A shift's initial-state part is that of the core's Kohn–Sham level in the ground state, and its final-state part is the rest, which comes from how the hole is screened. Each binding energy is calculated as a difference from the same line in a gas, and put on an absolute scale by the measured Si 2p at 107.3 eV in SiH₄ (as given in Ozaki, arXiv:1607.05544, 2016) and O 1s at 539.9 eV in H₂O (as given in Huang, J. Chem. Theory Comput., 20, 7990, 2024). A shift uses no measured value. The valence edge of Si is its bulk's, at the layer's middle in the clean stack, in each functional's own bands, and a crystal's includes spin–orbit coupling. Its distance from this cell's last filled level is our DFT code's, with r²SCAN's for PBEsol. A measurement from the Fermi level is higher by that level's height over the edge. An IAO charge is an atom's charge in our DFT code's intrinsic atomic orbitals, in HSE06, without the hole. Atoms keep their numbers in the clean stack. A depth counts from the plane that divides two layers, which an interface's own atoms can lie on either side of. Both interfaces are Si(001) under SiO₂. Added atoms follow the last. A change is an atom's binding energy with the defect, less its own in the clean stack. Places in Å count from the defect's centre, with z across the layers.", "mean_lines_of_the_clean_stack": [{"line": "Si 2p", "layer": "Si", "inner_atoms": 72, "of_which_a_hole_counts_in_the_mean": 1, "shift_eV": "the zero", "Si 2p binding energy from the valence edge of Si, eV": {"HSE06": 99.15, "r²SCAN": 99.28, "PBEsol": 99.6}, "standard_deviation_of_their_initial_state_shifts_in_PBEsol_eV": 0.08, "slope_of_the_layer's_initial_state_shifts_along_z_in_PBEsol_eV_per_nm": -0.02, "part of the line that is screening by the other layers, in the continuum model, eV": 0.02}, {"line": "Si 2p", "layer": "amorphous SiO₂", "inner_atoms": 17, "of_which_a_hole_counts_in_the_mean": 3, "shift_eV": {"HSE06": 4.18, "r²SCAN": 4.29, "PBEsol": 3.9}, "Si 2p binding energy from the valence edge of Si, eV": {"HSE06": 103.33, "r²SCAN": 103.57, "PBEsol": 103.5}, "standard_deviation_of_their_initial_state_shifts_in_PBEsol_eV": 0.23, "slope_of_the_layer's_initial_state_shifts_along_z_in_PBEsol_eV_per_nm": 0.71, "part of the line that is screening by the other layers, in the continuum model, eV": -0.23}, {"line": "O 1s", "layer": "amorphous SiO₂", "inner_atoms": 27, "of_which_a_hole_counts_in_the_mean": 3, "shift_eV": "the zero", "O 1s binding energy from the valence edge of Si, eV": {"HSE06": 532.31, "r²SCAN": 532.62, "PBEsol": 532.79}, "standard_deviation_of_their_initial_state_shifts_in_PBEsol_eV": 0.16, "slope_of_the_layer's_initial_state_shifts_along_z_in_PBEsol_eV_per_nm": 0.71, "part of the line that is screening by the other layers, in the continuum model, eV": -0.23}], "the_same_atoms_in_the_clean_stack": [{"atom": "Si104", "place": "0.9 Å into the Si from interface 1", "bonds_angstrom": {"O196": 1.639, "O144": 1.647, "Si96": 2.307, "Si89": 2.341}, "iao_charge": 1.03, "Si 2p shift, eV": {"HSE06": 1.67, "r²SCAN": 1.7, "PBEsol": 1.49}, "parts_of_PBEsol's_shift_eV": {"initial_state": 0.8, "final_state": 0.69}}, {"atom": "Si89", "place": "2.4 Å into the Si from interface 1", "bonds_angstrom": {"O107": 1.638, "Si83": 2.319, "Si104": 2.341, "Si86": 2.341}, "iao_charge": 0.47, "Si 2p shift, eV": {"HSE06": 0.52, "r²SCAN": 0.53, "PBEsol": 0.45}, "parts_of_PBEsol's_shift_eV": {"initial_state": 0.08, "final_state": 0.37}}, {"atom": "O196", "place": "0.4 Å into the amorphous SiO₂ from interface 1", "bonds_angstrom": {"Si131": 1.624, "Si104": 1.639}, "bond_angles_degrees": [151], "iao_charge": -0.91, "O 1s shift, eV": {"HSE06": -0.81, "r²SCAN": -0.8, "PBEsol": -0.82}, "parts_of_PBEsol's_shift_eV": {"initial_state": 0.12, "final_state": -0.94}}], "with_the_defect": [{"charge": "0", "net_spin_moment_mu_B": 0, "Fermi levels at which our DFT code's HSE06 has it lowest of the charges that stayed at the defect, in eV over the valence edge of Si where that layer comes nearest, in a gap of 1.13 eV": [0.0, 1.13], "place": "0.6 Å into the Si from interface 1", "new_bonds_angstrom": {"Si89–H210": 1.49, "Si95–Si96": 2.42, "Si103–Si104": 2.3, "Si104–H209": 1.45}, "broken_bonds_angstrom": {"Si89–Si104": 3.89, "Si95–Si103": 3.57, "Si96–Si104": 3.7}, "atoms_with_a_hole": [{"atom": "Si104", "which": "bonded to the added H", "place": "0.5 Å into the amorphous SiO₂ from interface 1", "bonds_angstrom": {"H209": 1.454, "O144": 1.64, "O196": 1.65, "Si103": 2.299}, "iao_charge": 1.17, "Si 2p shift, eV": {"HSE06": 1.96, "r²SCAN": 2.03, "PBEsol": 1.77}, "parts_of_PBEsol's_shift_eV": {"initial_state": 0.63, "final_state": 1.14}, "change_eV": {"HSE06": 0.3, "r²SCAN": 0.33, "PBEsol": 0.28}, "parts_of_PBEsol's_change_eV": {"initial_state": -0.18, "final_state": 0.46}}, {"atom": "Si89", "which": "bonded to the added H", "place": "2.6 Å into the Si from interface 1", "bonds_angstrom": {"H210": 1.489, "O107": 1.622, "Si83": 2.304, "Si86": 2.319}, "iao_charge": 0.7, "Si 2p shift, eV": {"HSE06": 0.77, "r²SCAN": 0.82, "PBEsol": 0.67}, "parts_of_PBEsol's_shift_eV": {"initial_state": 0.11, "final_state": 0.56}, "change_eV": {"HSE06": 0.26, "r²SCAN": 0.29, "PBEsol": 0.22}, "parts_of_PBEsol's_change_eV": {"initial_state": 0.03, "final_state": 0.19}}, {"atom": "O196", "which": "1.6 Å from the defect's centre", "place": "0.4 Å into the amorphous SiO₂ from interface 1", "bonds_angstrom": {"Si131": 1.632, "Si104": 1.65}, "bond_angles_degrees": [129], "iao_charge": -0.92, "O 1s shift, eV": {"HSE06": -0.83, "r²SCAN": -0.82, "PBEsol": -0.84}, "parts_of_PBEsol's_shift_eV": {"initial_state": -0.02, "final_state": -0.82}, "change_eV": {"HSE06": -0.02, "r²SCAN": -0.02, "PBEsol": -0.02}, "parts_of_PBEsol's_change_eV": {"initial_state": -0.15, "final_state": 0.13}}], "near_atoms_angstrom": {"Si104": [-0.78, -0.34, 1.08], "O144": [-1.04, 1.03, 0.21], "O196": [0.74, -0.96, 0.99], "H210": [0.39, -0.36, -1.58], "Si89": [1.37, 0.68, -1.99], "O107": [2.06, 1.4, -0.71], "H209": [-0.98, 0.02, 2.48], "Si101": [-2.11, 2.16, -0.3], "Si103": [-2.09, -2.16, 0.57], "Si131": [1.39, -2.23, 1.79], "Si96": [-1.84, -2.49, -1.74], "Si97": [2.22, 2.83, 0.02], "Si86": [0.2, 2.24, -3.24], "Si87": [-2.58, -0.52, -2.94], "O173": [-0.02, 2.21, 3.41], "O174": [-3.65, 0.13, 2.11], "Si88": [0.16, -3.26, -2.88], "Si83": [2.96, -0.5, -3.17], "O179": [0.06, -0.15, 4.57], "Si134": [1.63, -0.41, 4.26], "Si122": [-0.76, 1.25, 4.5], "O169": [-2.31, 0.99, 4.21], "Si135": [-3.77, 0.6, 3.66]}, "PBEsol's initial-state changes of the near atoms' lines, with no hole, eV": {"Si104 2p": -0.18, "O144 1s": 0.11, "O196 1s": -0.15, "Si89 2p": 0.03, "O107 1s": -0.03, "Si101 2p": 0.17, "Si103 2p": -0.52, "Si131 2p": 0.0, "Si96 2p": 0.55, "Si97 2p": 0.11, "Si86 2p": -0.04, "Si87 2p": 0.17, "O173 1s": -0.02, "O174 1s": 0.0, "Si88 2p": 0.17, "Si83 2p": -0.08, "O179 1s": 0.02, "Si134 2p": 0.07, "Si122 2p": 0.09, "O169 1s": 0.08, "Si135 2p": 0.01}}], "agreement_of_the_functionals_on_the_changes": {"margin": 0.1, "all methods": {"on_each_atom's_sign": {"agree": 2, "disagree": 0, "too_close_to_tell": 1}, "on_each_pair's_order": {"agree": 2, "disagree": 0, "too_close_to_tell": 1}}, "r²SCAN against HSE06": {"on_each_atom's_sign": {"agree": 2, "disagree": 0, "too_close_to_tell": 1}, "on_each_pair's_order": {"agree": 2, "disagree": 0, "too_close_to_tell": 1}, "mean_difference": 0.02, "mean_absolute_difference_as_percent_of_the_mean_size": 10.3, "mean_absolute_difference_in_changes_between_atoms_as_percent_of_their_mean_size": 9.4}, "PBEsol against HSE06": {"on_each_atom's_sign": {"agree": 2, "disagree": 0, "too_close_to_tell": 1}, "on_each_pair's_order": {"agree": 2, "disagree": 0, "too_close_to_tell": 1}, "mean_difference": -0.02, "mean_absolute_difference_as_percent_of_the_mean_size": 10.3, "mean_absolute_difference_in_changes_between_atoms_as_percent_of_their_mean_size": 12.5}}, "median minutes for one hole on 32 CPUs, with each functional starting from the last one's orbitals": {"PBEsol": 2.3, "r²SCAN": 3.3, "HSE06": 12.0}, "run_times": ["single points of the ground state in VASP, in PBEsol, then r²SCAN, then HSE06, 2 runs (208 to 210 atoms): 1,495 to 1,841 s each on 32 vCPUs (AMD EPYC).", "single points with a core hole in VASP, in PBEsol, then r²SCAN, then HSE06, 13 runs (208 to 210 atoms): 815 to 1,448 s each on 32 vCPUs (AMD EPYC, Intel Xeon)."]}